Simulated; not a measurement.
{"formula": "Hg3ZnCl8", "space_group": "R-3m", "property": "spin–orbit splittings at the band edges", "method": {"name": "r²SCAN with spin–orbit coupling", "program": "dft", "known_error": "In our tests on 11 semiconductors with no atom heavier than tellurium, r²SCAN's split-off energies were typically 5% under the measured ones (in Carrier and Wei, arXiv:cond-mat/0403409), while its gaps are usually too narrow, and its spin splittings have had only one test against measurement (Sakano et al., arXiv:1205.3005)."}, "notes": ["The bands, and so the gap, were made self-consistent with spin–orbit coupling, with no atom moved.", "The crystal has an inversion, which with time reversal keeps every level twofold, so no band's spins are split.", "The remaining notes are on the crystal's structure and ground state.", "The gap of a halide in r²SCAN+rVV10 is typically 25 to 35% too narrow, by our tests."], "values": {"r²SCAN_gap_without_the_coupling_eV": 2.6, "r²SCAN_gap_with_the_coupling_eV": 2.55, "valence_top_at": "Γ", "conduction_bottom_at": "Γ", "valence_spin_splitting_meV": 0, "valence_spin_splitting_coefficient_α_eV_Å": 0, "conduction_spin_splitting_meV": 0, "conduction_spin_splitting_coefficient_α_eV_Å": 0}, "structure": {"cell": {"a": 7.634, "c": 17.418}, "sites": [["Hg", "9d", 0.5, 0, 0.5], ["Zn", "3b", 0, 0, 0.5], ["Cl", "6c", 0, 0, 0.251], ["Cl", "18h", 0.1546, 0.8454, 0.5814]], "relaxed_in": "r²SCAN+rVV10", "starting_structure": "a calculated one from the Alexandria database"}, "ground_state": {"method": "r²SCAN+rVV10", "program": "dft", "energy_above_hull_meV_per_atom": 37, "magnetic_order": "none"}, "notes_on_the_results": {"notes": ["Without the coupling, neither edge is a threefold level that lies clear of the other bands, so no split-off energy is given.", "The remaining notes are on the crystal's structure and ground state.", "The crystal's relaxation began in space group C2/m with 12 atoms in the primitive cell, and ended within 0.03 Å of the higher symmetry of space group R-3m."]}, "run_times": {"this_property": ["r²SCAN single point, 2 runs (12 atoms): 16 s (36 k-points) and 59 s (5×5×5 k-mesh) on 4 vCPUs (Intel Xeon).", "r²SCAN single point with band energies (12 atoms, 36 k-points, bands at 77 k-points): 14 s on 16 vCPUs (Intel Xeon).", "r²SCAN single point with band energies (12 atoms, 36 k-points, bands at 5 k-points): 15 s on 4 vCPUs (Intel Xeon).", "r²SCAN+SOC single point with band energies (12 atoms, 36 k-points, with a search for the band edges over many further k-points): 15 s on 16 vCPUs (Intel Xeon).", "Together these used 14 vCPU-minutes."]}}